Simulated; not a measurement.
{"formula": "Ca2AlTaO6", "space_group": "P2_1/c", "property": "shifts of the vibrations at Γ with pressure", "method": {"name": "harmonic modes at Γ, from force constants by perturbation theory in r²SCAN, in cells with 2% less and more volume, with the shape and atoms relaxed", "program": "The DFT code, with our own scripts for the modes and their slopes", "known_error": "In our tests on 14 insulators without moments, half of 62 measured slopes, all under 10 cm⁻¹ per GPa, were met within 0.4, and nine in ten within 1.1."}, "notes": ["A Grüneisen parameter is −d ln ν/d ln V, and a slope is that times the frequency over the bulk modulus, both at zero pressure and 0 K.", "In our tests, two codes' Grüneisen parameters differed by up to 0.15 for lines above 170 cm⁻¹, and mostly by up to 0.4 for those from 90 to 150, and none under 90 was compared. For a line near 90 cm⁻¹ that pressure softens fast, they were −5.9 and −4.4.", "Polar modes are taken at their transverse frequencies.", "The cell's angles change too, so the axes' changes needn't add up to the volume's.", "The values leave out spin–orbit coupling.", "The remaining notes are on the crystal's structure and ground state.", "In a wide-gap oxide of Ti, V, Nb, Ta, Mo or W, the gap in r²SCAN is typically 0 to 15% below the measured edge of absorption, by our tests."], "values": {"highest_mode_slope_cm-1_per_GPa": 5.0, "highest_mode_gruneisen_parameter": 1.13, "least_gruneisen_parameter_of_modes_from_50_cm-1": 0.76, "modes": [{"frequency_cm-1": 106, "symmetry": "Au", "allowed_in": "infrared", "gruneisen_parameter": 1.4, "slope_cm-1_per_GPa": 0.8, "kinetic_energy_and_motion": "Ta 69%, Ca 19%"}, {"frequency_cm-1": 110, "symmetry": "Bu", "allowed_in": "infrared", "gruneisen_parameter": 1.6, "slope_cm-1_per_GPa": 0.9, "kinetic_energy_and_motion": "Ta 69%, Ca 23%"}, {"frequency_cm-1": 146, "symmetry": "Ag", "allowed_in": "Raman", "gruneisen_parameter": 2.3, "slope_cm-1_per_GPa": 1.7, "kinetic_energy_and_motion": "O 75%, Ca 25%"}, {"frequency_cm-1": 158, "symmetry": "Au", "allowed_in": "infrared", "gruneisen_parameter": 2.0, "slope_cm-1_per_GPa": 1.7, "kinetic_energy_and_motion": "Ca 84%"}, {"frequency_cm-1": 162, "symmetry": "Ag", "allowed_in": "Raman", "gruneisen_parameter": 2.2, "slope_cm-1_per_GPa": 1.8, "kinetic_energy_and_motion": "Ca 80%, O 20%"}, {"frequency_cm-1": 162, "symmetry": "Au", "allowed_in": "infrared", "gruneisen_parameter": 1.0, "slope_cm-1_per_GPa": 0.8, "kinetic_energy_and_motion": "Ta 89%"}, {"frequency_cm-1": 174, "symmetry": "Bg", "allowed_in": "Raman", "gruneisen_parameter": 1.68, "slope_cm-1_per_GPa": 1.5, "kinetic_energy_and_motion": "O 97%"}, {"frequency_cm-1": 178, "symmetry": "Bu", "allowed_in": "infrared", "gruneisen_parameter": 2.12, "slope_cm-1_per_GPa": 2.0, "kinetic_energy_and_motion": "Ca 52%, O 34%"}, {"frequency_cm-1": 185, "symmetry": "Bg", "allowed_in": "Raman", "gruneisen_parameter": 1.92, "slope_cm-1_per_GPa": 1.9, "kinetic_energy_and_motion": "Ca 52%, O 48%"}, {"frequency_cm-1": 187, "symmetry": "Bg", "allowed_in": "Raman", "gruneisen_parameter": 1.99, "slope_cm-1_per_GPa": 1.9, "kinetic_energy_and_motion": "O 53%, Ca 47%"}, {"frequency_cm-1": 188, "symmetry": "Au", "allowed_in": "infrared", "gruneisen_parameter": 2.31, "slope_cm-1_per_GPa": 2.3, "kinetic_energy_and_motion": "Ca 63%, O 18%"}, {"frequency_cm-1": 193, "symmetry": "Bu", "allowed_in": "infrared", "gruneisen_parameter": 2.69, "slope_cm-1_per_GPa": 2.7, "kinetic_energy_and_motion": "Ca 70%, Ta 18%"}, {"frequency_cm-1": 207, "symmetry": "Ag", "allowed_in": "Raman", "gruneisen_parameter": 2.67, "slope_cm-1_per_GPa": 2.9, "kinetic_energy_and_motion": "Ca 95%"}, {"frequency_cm-1": 216, "symmetry": "Bu", "allowed_in": "infrared", "gruneisen_parameter": 2.14, "slope_cm-1_per_GPa": 2.4, "kinetic_energy_and_motion": "Ca 65%, Ta 16%, O 16%"}, {"frequency_cm-1": 219, "symmetry": "Au", "allowed_in": "infrared", "gruneisen_parameter": 2.27, "slope_cm-1_per_GPa": 2.6, "kinetic_energy_and_motion": "Ca 66%, O 22%"}, {"frequency_cm-1": 222, "symmetry": "Bg", "allowed_in": "Raman", "gruneisen_parameter": 2.52, "slope_cm-1_per_GPa": 2.9, "kinetic_energy_and_motion": "Ca 96%"}, {"frequency_cm-1": 250, "symmetry": "Ag", "allowed_in": "Raman", "gruneisen_parameter": 2.29, "slope_cm-1_per_GPa": 3.0, "kinetic_energy_and_motion": "Ca 83%, O 17%"}, {"frequency_cm-1": 256, "symmetry": "Bg", "allowed_in": "Raman", "gruneisen_parameter": 1.5, "slope_cm-1_per_GPa": 2.0, "kinetic_energy_and_motion": "Ca 85%, O 15%"}, {"frequency_cm-1": 272, "symmetry": "Au", "allowed_in": "infrared", "gruneisen_parameter": 1.06, "slope_cm-1_per_GPa": 1.5, "kinetic_energy_and_motion": "O 61%, Ta 30%"}, {"frequency_cm-1": 273, "symmetry": "Bu", "allowed_in": "infrared", "gruneisen_parameter": 1.18, "slope_cm-1_per_GPa": 1.7, "kinetic_energy_and_motion": "O 62%, Ta 32%"}, {"frequency_cm-1": 281, "symmetry": "Bu", "allowed_in": "infrared", "gruneisen_parameter": 1.35, "slope_cm-1_per_GPa": 2.0, "kinetic_energy_and_motion": "O 70%, Ta 22%"}, {"frequency_cm-1": 283, "symmetry": "Au", "allowed_in": "infrared", "gruneisen_parameter": 1.09, "slope_cm-1_per_GPa": 1.6, "kinetic_energy_and_motion": "O 72%"}, {"frequency_cm-1": 284, "symmetry": "Ag", "allowed_in": "Raman", "gruneisen_parameter": 2.1, "slope_cm-1_per_GPa": 3.1, "kinetic_energy_and_motion": "O 89%"}, {"frequency_cm-1": 288, "symmetry": "Bu", "allowed_in": "infrared", "gruneisen_parameter": 1.61, "slope_cm-1_per_GPa": 2.4, "kinetic_energy_and_motion": "O 59%, Ca 22%, Ta 16%"}, {"frequency_cm-1": 292, "symmetry": "Au", "allowed_in": "infrared", "gruneisen_parameter": 1.17, "slope_cm-1_per_GPa": 1.8, "kinetic_energy_and_motion": "O 85%"}, {"frequency_cm-1": 325, "symmetry": "Au", "allowed_in": "infrared", "gruneisen_parameter": 1.51, "slope_cm-1_per_GPa": 2.5, "kinetic_energy_and_motion": "O 80%"}, {"frequency_cm-1": 331, "symmetry": "Bu", "allowed_in": "infrared", "gruneisen_parameter": 1.59, "slope_cm-1_per_GPa": 2.8, "kinetic_energy_and_motion": "O 81%"}, {"frequency_cm-1": 342, "symmetry": "Bu", "allowed_in": "infrared", "gruneisen_parameter": 1.36, "slope_cm-1_per_GPa": 2.4, "kinetic_energy_and_motion": "O 86%"}, {"frequency_cm-1": 343, "symmetry": "Au", "allowed_in": "infrared", "gruneisen_parameter": 2.02, "slope_cm-1_per_GPa": 3.6, "kinetic_energy_and_motion": "O 57%, Al 27%"}, {"frequency_cm-1": 349, "symmetry": "Ag", "allowed_in": "Raman", "gruneisen_parameter": 1.27, "slope_cm-1_per_GPa": 2.3, "kinetic_energy_and_motion": "O 99%"}, {"frequency_cm-1": 357, "symmetry": "Ag", "allowed_in": "Raman", "gruneisen_parameter": 0.76, "slope_cm-1_per_GPa": 1.4, "kinetic_energy_and_motion": "O 96%"}, {"frequency_cm-1": 362, "symmetry": "Au", "allowed_in": "infrared", "gruneisen_parameter": 2.12, "slope_cm-1_per_GPa": 4.0, "kinetic_energy_and_motion": "O 63%, Al 31%"}, {"frequency_cm-1": 369, "symmetry": "Bg", "allowed_in": "Raman", "gruneisen_parameter": 1.72, "slope_cm-1_per_GPa": 3.3, "kinetic_energy_and_motion": "O 90%"}, {"frequency_cm-1": 385, "symmetry": "Bg", "allowed_in": "Raman", "gruneisen_parameter": 1.13, "slope_cm-1_per_GPa": 2.3, "kinetic_energy_and_motion": "O 96%"}, {"frequency_cm-1": 394, "symmetry": "Bu", "allowed_in": "infrared", "gruneisen_parameter": 1.83, "slope_cm-1_per_GPa": 3.8, "kinetic_energy_and_motion": "O 84%"}, {"frequency_cm-1": 429, "symmetry": "Au", "allowed_in": "infrared", "gruneisen_parameter": 2.05, "slope_cm-1_per_GPa": 4.6, "kinetic_energy_and_motion": "Al 87%; stretches Al–O"}, {"frequency_cm-1": 430, "symmetry": "Bu", "allowed_in": "infrared", "gruneisen_parameter": 2.01, "slope_cm-1_per_GPa": 4.5, "kinetic_energy_and_motion": "Al 86%; stretches Al–O"}, {"frequency_cm-1": 436, "symmetry": "Bu", "allowed_in": "infrared", "gruneisen_parameter": 2.02, "slope_cm-1_per_GPa": 4.6, "kinetic_energy_and_motion": "Al 83%; stretches Al–O"}, {"frequency_cm-1": 475, "symmetry": "Bg", "allowed_in": "Raman", "gruneisen_parameter": 0.77, "slope_cm-1_per_GPa": 1.9, "kinetic_energy_and_motion": "O 99%"}, {"frequency_cm-1": 481, "symmetry": "Ag", "allowed_in": "Raman", "gruneisen_parameter": 0.91, "slope_cm-1_per_GPa": 2.3, "kinetic_energy_and_motion": "O 100%"}, {"frequency_cm-1": 482, "symmetry": "Bu", "allowed_in": "infrared", "gruneisen_parameter": 1.31, "slope_cm-1_per_GPa": 3.3, "kinetic_energy_and_motion": "Al 55%, O 31%; stretches Al–O"}, {"frequency_cm-1": 486, "symmetry": "Au", "allowed_in": "infrared", "gruneisen_parameter": 1.35, "slope_cm-1_per_GPa": 3.4, "kinetic_energy_and_motion": "Al 50%, O 39%; stretches Al–O"}, {"frequency_cm-1": 488, "symmetry": "Ag", "allowed_in": "Raman", "gruneisen_parameter": 0.95, "slope_cm-1_per_GPa": 2.4, "kinetic_energy_and_motion": "O 100%"}, {"frequency_cm-1": 511, "symmetry": "Bg", "allowed_in": "Raman", "gruneisen_parameter": 1.0, "slope_cm-1_per_GPa": 2.7, "kinetic_energy_and_motion": "O 100%"}, {"frequency_cm-1": 532, "symmetry": "Au", "allowed_in": "infrared", "gruneisen_parameter": 1.82, "slope_cm-1_per_GPa": 5.0, "kinetic_energy_and_motion": "O 60%, Al 37%; stretches Al–O"}, {"frequency_cm-1": 587, "symmetry": "Bg", "allowed_in": "Raman", "gruneisen_parameter": 1.91, "slope_cm-1_per_GPa": 5.8, "kinetic_energy_and_motion": "O 100%; stretches Ta–O and Al–O"}, {"frequency_cm-1": 591, "symmetry": "Ag", "allowed_in": "Raman", "gruneisen_parameter": 1.96, "slope_cm-1_per_GPa": 6.0, "kinetic_energy_and_motion": "O 100%; stretches Ta–O and Al–O"}, {"frequency_cm-1": 595, "symmetry": "Ag", "allowed_in": "Raman", "gruneisen_parameter": 1.87, "slope_cm-1_per_GPa": 5.8, "kinetic_energy_and_motion": "O 100%; stretches Ta–O and Al–O"}, {"frequency_cm-1": 617, "symmetry": "Bu", "allowed_in": "infrared", "gruneisen_parameter": 1.51, "slope_cm-1_per_GPa": 4.9, "kinetic_energy_and_motion": "O 96%; stretches Ta–O"}, {"frequency_cm-1": 628, "symmetry": "Au", "allowed_in": "infrared", "gruneisen_parameter": 1.48, "slope_cm-1_per_GPa": 4.8, "kinetic_energy_and_motion": "O 98%; stretches Ta–O"}, {"frequency_cm-1": 634, "symmetry": "Au", "allowed_in": "infrared", "gruneisen_parameter": 1.55, "slope_cm-1_per_GPa": 5.1, "kinetic_energy_and_motion": "O 96%; stretches Ta–O"}, {"frequency_cm-1": 640, "symmetry": "Bu", "allowed_in": "infrared", "gruneisen_parameter": 1.6, "slope_cm-1_per_GPa": 5.3, "kinetic_energy_and_motion": "O 98%; stretches Ta–O"}, {"frequency_cm-1": 640, "symmetry": "Au", "allowed_in": "infrared", "gruneisen_parameter": 1.34, "slope_cm-1_per_GPa": 4.5, "kinetic_energy_and_motion": "O 90%; stretches Ta–O"}, {"frequency_cm-1": 645, "symmetry": "Bu", "allowed_in": "infrared", "gruneisen_parameter": 1.5, "slope_cm-1_per_GPa": 5.0, "kinetic_energy_and_motion": "O 98%; stretches Ta–O"}, {"frequency_cm-1": 780, "symmetry": "Bg", "allowed_in": "Raman", "gruneisen_parameter": 1.27, "slope_cm-1_per_GPa": 5.2, "kinetic_energy_and_motion": "O 98%; stretches Ta–O and Al–O"}, {"frequency_cm-1": 819, "symmetry": "Bg", "allowed_in": "Raman", "gruneisen_parameter": 1.12, "slope_cm-1_per_GPa": 4.8, "kinetic_energy_and_motion": "O 100%; stretches Ta–O and Al–O"}, {"frequency_cm-1": 851, "symmetry": "Ag", "allowed_in": "Raman", "gruneisen_parameter": 1.13, "slope_cm-1_per_GPa": 5.0, "kinetic_energy_and_motion": "O 100%; stretches Ta–O and Al–O"}], "bulk_modulus_GPa": 192, "percent_change_of_axes_for_1_percent_of_volume": {"a": 0.32, "b": 0.34, "c": 0.34}}, "structure": {"cell": {"a": 5.361, "b": 5.423, "c": 9.299, "beta": 125.07}, "sites": [["Ca", "4e", 0.2415, 0.0359, 0.749], ["Al", "2a", 0, 0, 0], ["Ta", "2d", 0.5, 0, 0.5], ["O", "4e", 0.1705, 0.2173, 0.4627], ["O", "4e", 0.2449, 0.709, 0.4621], ["O", "4e", 0.3172, 0.0163, 0.2452]], "relaxed_in": "r²SCAN", "starting_structure": "a calculated one from the Open Quantum Materials Database"}, "ground_state": {"method": "r²SCAN", "program": "dft", "energy_above_hull_meV_per_atom": 0, "magnetic_order": "none"}, "notes_on_the_results": {"notes": ["A separate calculation of its harmonic spectrum, by frozen waves, found no imaginary mode at its own wavevectors."]}, "run_times": {"this_property": ["r²SCAN relaxation in a fixed cell, 7 runs (20 atoms, 200 k-points): from 13 s (1 step) to 24 s (4 steps) on 16 vCPUs (AMD EPYC), summing to 2.2 min.", "r²SCAN DFPT Γ-point phonons with their ground state, 3 runs (20 atoms, 36 k-points): 25 to 29 s each on 16 vCPUs (AMD EPYC), summing to 83 s.", "Together these used 58 vCPU-minutes."]}}